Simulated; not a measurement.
{"formula": "Sr4InAl", "space_group": "P-1", "property": "relaxed structure and formation energy", "method": {"name": "r²SCAN", "program": "dft", "known_error": "On alloys and other crystals with few anions or none in our tests, it missed measured formation enthalpies by 0.05 eV per atom and volumes by 1.5% on average. Its competing phases and elements may have used any of our builds. Put on one zero, their energies agreed within 0.13 meV per atom in nine of ten, but about one magnetic run in fifty ended in another state."}, "notes": ["DFT took every step of the relaxation. No distortion of lower symmetry was looked for, except any that an order of spins or orbitals brings, so the crystal may be unstable against one.", "The hull is built from a list of measured and predicted phases of these elements, in the same method. Most of those were relaxed by a learned potential and then loosely by DFT, which in a few left the potential's cell as it was.", "The states at the Fermi level are averaged over about 0.1 eV.", "A label such as Sr1 counts that element's sites, in the structure's order.", "The formation energy is relative to fcc Sr (ferromagnetic in r²SCAN, unlike the real metal; the moments lower that metal by about 8 meV per Sr atom), tetragonal In and fcc Al.", "Our list of phases has no other structure of this formula, so none was compared."], "caution": "Some of these results are doubtful; see the notes after them.", "structure": {"cell": {"a": 7.097, "b": 8.942, "c": 9.368, "alpha": 113.96, "beta": 101.83, "gamma": 102.89}, "sites": [["Sr", "2i", 0.03, 0.3572, 0.2587], ["Sr", "2i", 0.201, 0.8701, 0.3268], ["Sr", "2i", 0.3938, 0.3988, 0.672], ["Sr", "2i", 0.3985, 0.165, 0.9468], ["In", "2i", 0.4064, 0.7771, 0.6446], ["Al", "2i", 0.1791, 0.4868, 0.9927]], "relaxed_in": "r²SCAN", "before_relaxation": {"source": "a calculated one from the Alexandria database", "space_group": "C2/c", "cell": {"a": 10.163, "b": 15.47, "c": 6.35, "beta": 109.63}, "sites": [["Sr", "8f", 0.119, 0.1781, 0.0651], ["Sr", "8f", 0.1961, 0.4273, 0.346], ["In", "4e", 0, 0.6317, 0.25], ["Al", "4e", 0, 0.0013, 0.25]]}}, "values": {"formation_energy_eV_per_atom": -0.257, "energy_above_hull_meV_per_atom": 59, "cohesive_energy_eV_per_atom": 2.45, "band_gap_eV": 0.0, "states_at_fermi_level_per_eV_per_atom": 0.42, "unenhanced_sommerfeld_coefficient_mJ_per_K2_per_mol_of_atoms": 0.98, "density_g_per_cm3": 3.27, "volume_Å3_per_atom": 41.63, "magnetic_order": "antiferromagnetic", "kind_of_order_is_decided_in_this_method": true, "net_moment_μB_per_formula_unit": 0.0, "dimensions_of_bonding": 3, "is_polar": false, "nearest_neighbours_Å": {"Al–Al": 2.63, "Sr–Al": 3.39, "Sr–In": 3.48}, "neighbours": {"Sr1": "2 Al at 3.40 and 3.44 Å, 2 In at 3.50 and 3.85 Å and 8 Sr at 3.96 to 4.40 Å", "Sr2": "2 Al at 3.39 and 3.52 Å, 2 In at 3.53 and 3.59 Å and 7 Sr at 4.14 to 4.37 Å", "Sr3": "2 In at 3.48 and 3.49 Å, 2 Al at 3.49 and 3.53 Å and 8 Sr at 3.76 to 4.37 Å", "Sr4": "2 Al at 3.49 and 3.56 Å, 2 In at 3.50 and 3.57 Å and 8 Sr at 3.76 to 4.40 Å", "In": "8 Sr at 3.48 to 3.85 Å", "Al": "1 Al at 2.63 Å and 8 Sr at 3.39 to 3.56 Å"}, "lowest_mixture_of_other_formulas": [{"formula": "Sr28In11", "space_group": "Imm2", "share_of_atoms": 0.591, "formation_energy_eV_per_atom": -0.388, "structure_is_from": "the Materials Project"}, {"formula": "Sr8Al7", "space_group": "P2_13", "share_of_atoms": 0.357, "formation_energy_eV_per_atom": -0.244, "structure_is_from": "the Materials Project"}, {"formula": "Sr", "share_of_atoms": 0.052}], "energy_above_that_mixture_meV_per_atom": 59}, "notes_on_the_results": {"notes": ["The crystal's relaxation began in space group C2/c with 12 atoms in the primitive cell, and didn't keep that symmetry.", "Started from a learned potential's guess instead, DFT relaxes the crystal into another form, which isn't clearly lower.", "DFT often gives a metal weak moments that the real one lacks, so this one's may not be real.", "Against the structure on which the magnetic orders were first compared, the lowest one's relaxation strains the crystal by up to 5.0% and shifts atoms by up to 0.45 Å."]}, "run_times": {"relaxation_and_ground_state": ["The learned potential PET-MAD, first guess at the structure, which DFT may not use (12 atoms): 21 s on 4 vCPUs (AMD EPYC).", "r²SCAN single point, 4 runs (12 atoms): from 17 s (75 k-points, light settings) to 41 s (24 k-points, spin-polarised) on 4 vCPUs (AMD EPYC), summing to 1.9 min.", "r²SCAN single point, 44 runs (spin-polarised, light settings): from 10 s (12 atoms, 75 k-points) to 78 s (24 atoms, 48 k-points) on 16 vCPUs, summing to 25 min.", "r²SCAN relaxation, 14 runs (spin-polarised): from 28 s (12 atoms, 36 k-points, 5 steps) to 6.9 min (24 atoms, 96 k-points, 11 steps) on 16 vCPUs (AMD EPYC), summing to 35 min.", "r²SCAN single point with band energies (24 atoms, 105 k-points, bands at 154 k-points, spin-polarised): 3.4 min on 16 vCPUs (AMD EPYC).", "Together these used 17 vCPU-hours."]}}